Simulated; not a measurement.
{"formula": "Ra3CoNb2O9", "space_group": "P-3m1", "property": "relaxed structure and formation energy", "method": {"name": "r²SCAN+U (U = 2.3 eV on Co)", "program": "dft", "known_error": "On oxides and halides with a U in our tests, it missed measured formation enthalpies by 0.03 eV per atom and volumes by 1% on average."}, "notes": ["DFT took every step of the relaxation. No distortion of lower symmetry was looked for, except any that an order of spins or orbitals brings, so the crystal may be unstable against one.", "The values with spin–orbit coupling rest on a further run, with no atom moved and the spins started along c. All the others leave it out.", "The hull is built from a list of measured and predicted phases of these elements, in the same method. Most of those were relaxed by a learned potential and then loosely by DFT, which in a few left the potential's cell as it was.", "The energies of the metals with a U, and of O₂, F₂ and Cl₂, each have a shift that is fitted to measured formation enthalpies.", "A label such as Ra1 counts that element's sites, in the structure's order.", "The formation energy is relative to bcc Ra, Co's fitted energy, bcc Nb and O₂'s fitted energy.", "Nearly all the compounds of Ra from which the hull is built are copies of like elements' compounds, so a missing competing phase is likelier than usual.", "Radium has no stable isotope, so this crystal is radioactive.", "Its gap is called direct or indirect in the zone of the magnetic cell, which is twice as large as the crystal's primitive cell and folds its bands.", "In our tests on oxides, the gap in r²SCAN with a U missed measured ones by 0.5 eV on average, and was about as often too wide as too narrow.", "r²SCAN+U can choose the wrong magnetic order, or give one to a crystal that really has none."], "caution": "Some of these results are doubtful; see the notes after them.", "values": {"formation_energy_eV_per_atom": -2.963, "energy_above_hull_meV_per_atom": 0, "band_gap_eV": 2.85, "gap_is_direct": false, "least_direct_gap_eV": 2.97, "density_g_per_cm3": 8.26, "volume_Å3_per_atom": 14.3, "magnetic_order": "antiferromagnetic", "kind_of_order_is_decided_in_this_method": true, "net_moment_μB_per_formula_unit": 0.0, "formation_energy_with_spin_orbit_eV_per_atom": -2.962, "band_gap_with_spin_orbit_eV": 2.84, "dimensions_of_bonding": 3, "is_polar": false, "nearest_neighbours_Å": {"Nb–O": 1.93, "Co–O": 2.18, "Ra–O": 2.92}, "neighbours": {"Ra1": "12 O (6 at 2.92 and 6 at 2.93 Å) [RaO₁₂ cuboctahedron]", "Ra2": "12 O (6 at 2.94 and 6 at 2.95 Å) [RaO₁₂ cuboctahedron]", "Co": "6 O at 2.18 Å [CoO₆ octahedron]", "Nb": "6 O (3 at 1.93 and 3 at 2.12 Å) [NbO₆ octahedron]", "O1": "2 Nb at 2.12 Å (180° apart) and 4 Ra (2 at 2.93 and 2 at 2.95 Å)", "O2": "1 Nb at 1.93 Å, 1 Co at 2.18 Å (Nb–O–Co 177°) and 4 Ra (1 at 2.92, 2 at 2.94 and 1 at 2.95 Å)"}, "shortest_distances_of_other_pairs_Å": {"Ra–Nb": 3.52, "Ra–Co": 3.59}, "lowest_mixture_of_other_formulas": [{"formula": "Ra8CoNb6O24", "space_group": "P-3m1", "share_of_atoms": 0.65, "formation_energy_eV_per_atom": -3.118, "structure_is_by_analogy": true}, {"formula": "Ra4Nb2O9", "space_group": "P6_3/m", "share_of_atoms": 0.25, "formation_energy_eV_per_atom": -3.139, "structure_is_by_analogy": true}, {"formula": "CoO", "space_group": "P6_3mc", "share_of_atoms": 0.1, "formation_energy_eV_per_atom": -1.233, "structure_is_from": "the Materials Project"}], "energy_above_that_mixture_meV_per_atom": -28}, "structure": {"cell": {"a": 5.866, "c": 7.201}, "sites": [["Ra", "1a", 0, 0, 0], ["Ra", "2d", "1/3", "2/3", 0.335], ["Co", "1b", 0, 0, 0.5], ["Nb", "2d", "1/3", "2/3", 0.8236], ["O", "3e", 0.5, 0, 0], ["O", "6i", 0.1738, 0.8262, 0.6774]], "relaxed_in": "r²SCAN+U (U = 2.3 eV on Co)", "before_relaxation": {"source": "a guess, made by putting other elements into another crystal's structure, with its cell estimated from like compounds, by learned potentials and a fit to DFT's volumes", "space_group": "C2/m", "cell": {"a": 10.286, "b": 5.772, "c": 7.202, "beta": 92.54}, "sites": [["Ra", "2a", 0, 0, 0], ["Ra", "4i", 0.3317, 0, 0.6673], ["Co", "2c", 0, 0, 0.5], ["Nb", "4i", 0.3379, 0, 0.1813], ["O", "2b", 0, 0.5, 0], ["O", "4e", 0.25, 0.25, 0], ["O", "4i", 0.1825, 0, 0.3285], ["O", "8j", 0.0763, 0.2463, 0.6699]]}}, "notes_on_the_results": {"notes": ["The crystal's relaxation began in space group C2/m with 15 atoms in the primitive cell, and ended within 0.03 Å of the higher symmetry of space group P-3m1.", "Through its 12 O, Ra1 shares faces with 6 Ra, 2 Co and 6 Nb, and corners with 12 Ra. Through its 12 O, Ra2 shares faces with 6 Ra, 3 Co and 5 Nb, and corners with 12 Ra. Through its 6 O, Co shares faces with 8 Ra, and corners with 6 Nb. Through its 6 O, Nb shares faces with 8 Ra, and corners with 3 Co and 3 Nb (Nb–O–Nb 180°).", "The CoO in the mixture lies 4 meV per atom below its usual form, which is in space group Fm-3m (COD 1533087).", "No other structure of this formula was found to lie lower.", "The relaxed crystal is itself among the listed phases, one built by analogy with a form of Ba₃CoNb₂O₉.", "Occupations of the d shells' natural orbitals, out of 1 for each spin, with U = 2.3 eV on Co: Co, majority 1.00 × 3, 0.99 × 2 and minority 0.99 × 2, 0.11 × 2, 0.04.", "The electrons with a U may settle in several states, and this is the lowest that a search found in this cell."]}, "run_times": {"relaxation_and_ground_state": ["r²SCAN+U single point, 7 runs (15 atoms): from 18 s (36 k-points, light settings) to 97 s (48 k-points, spin-polarised) on 4 vCPUs (Intel Xeon), summing to 7.3 min.", "r²SCAN+U single point, 5 runs (30 atoms, spin-polarised, light settings): from 12 s (25 k-points) to 22 s (18 k-points) on 16 vCPUs, summing to 92 s.", "r²SCAN+U search for the lowest filling of the orbitals, 2 runs (spin-polarised, light settings): 73 s (30 atoms, 8 k-points) and 5.0 min (15 atoms, 18 k-points) on 4 vCPUs (Intel Xeon).", "r²SCAN+U relaxation, 7 runs (spin-polarised): from 95 s (15 atoms, 48 k-points, 6 steps) to 11 min (30 atoms, 24 k-points, 10 steps) on 16 vCPUs (Intel Xeon), summing to 27 min.", "r²SCAN+U single point with band energies, 4 runs (30 atoms, spin-polarised): from 41 s (18 k-points, bands at 12 k-points) to 4.2 min (128 k-points, bands at 90 k-points) on 16 vCPUs, summing to 8.4 min.", "r²SCAN+U+SOC single point with band energies (30 atoms, 18 k-points, bands at 12 k-points): 6.9 min on 16 vCPUs (Intel Xeon).", "Together these used 12 vCPU-hours."]}}